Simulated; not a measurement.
{"formula": "KSrRhCl6", "space_group": "P-31c", "property": "refractive index and optical absorption", "method": {"name": "r²SCAN+rVV10 by independent particles, moved to HSE06's gap, without excitons, local fields, phonons or spin–orbit coupling", "program": "dft", "known_error": "In our tests on 54 crystals with direct gaps over 1.2 eV, it missed the refractive index measured below the gap by 3% on average, while Abbe numbers were about a quarter too high, and absorption near the edge was often only half the measured."}, "notes": ["If this gap lies between the filled and the empty d levels of Rh, excitations within that shell can absorb light far below it.", "The onsets share the error of HSE06's gap. In our tests on 13 compounds of Ru, Rh or Os without moments, to which it gave under 2.3 eV, HSE06's gap was always wider than the measured one, by 0.35 eV on average.", "Coordinates of k are in the reciprocal axes of the conventional cell.", "The remaining notes are on the crystal's structure and ground state.", "In our tests on compounds of Rh, Ir, Pd, Pt or Au with oxygen or a halogen, the gap in r²SCAN+rVV10 was typically 30 to 50% narrower than HSE06's, which may itself be too wide."], "structure": {"cell": {"a": 6.962, "c": 12.165}, "sites": [["K", "2b", 0, 0, 0], ["Sr", "2c", "1/3", "2/3", 0.25], ["Rh", "2d", "2/3", "1/3", 0.25], ["Cl", "12i", 0.0574, 0.3956, 0.6358]], "relaxed_in": "r²SCAN+rVV10", "starting_structure": "a calculated one from the Alexandria database"}, "values": {"refractive_index_at_long_wavelengths": 1.78, "electronic_permittivity": 3.16, "refractive_index_at_589_nm": 1.82, "birefringence_at_long_wavelengths": 0.01, "birefringence_at_589_nm": 0.008, "abbe_number": 24, "onset_of_direct_absorption_at_1_per_μm_eV": 3.71, "onset_above_band_gap_eV": 0.04, "onset_of_direct_absorption_at_10_per_μm_eV": 3.87, "direct_absorption_at_589_nm_per_μm": 0, "efficiency_of_an_ideal_solar_cell_0.5_μm_thick_by_direct_absorption_percent": 0.5}, "ground_state": {"method": "r²SCAN+rVV10", "program": "dft", "energy_above_hull_meV_per_atom": 69, "magnetic_order": "none"}, "notes_on_the_results": {"notes": ["Every transition is moved up by 1.39 eV, which makes the least direct gap 3.68 eV, as in HSE06. That is also its band gap, to within 0.02 eV.", "The transition across r²SCAN+rVV10's least direct gap, at a point near k = (0.59, −0.17, 0.29), is forbidden or nearly so: its Kane energy 2|p|²/m is under 0.01 eV. The first transition at that point whose mean Kane energy is 1 eV or more lies 1.64 eV higher.", "The polarisations' onsets lie close together: their spread, from where one reaches 1 per μm to where all do, is 0.04 eV.", "Up to 11 eV, the mean ε₂, smoothed by 0.1 eV, has peaks of 0.80 at 3.9 eV, 5.4 at 5.4 eV and 10 at 6.8 eV."]}, "run_times": {"this_property": ["HSE06 single point with band energies (18 atoms, 32 k-points, bands at 3 k-points): 32 s on 16 vCPUs (AMD EPYC).", "r²SCAN+rVV10 single point with independent-particle optics (18 atoms, 48 k-points, 189 bands, k·p interpolation between the k-points): 83 s on 4 vCPUs (Intel Xeon).", "r²SCAN+rVV10 single point with independent-particle optics (18 atoms, 48 k-points, 1 k-point for the optics, 54 empty bands): 43 s on 4 vCPUs (Intel Xeon).", "Together these used 17 vCPU-minutes."]}}